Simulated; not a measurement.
{"formula": "Ni6InP", "space_group": "R-3m", "property": "band gap", "method": {"name": "HSE06, without phonons or spin–orbit coupling", "program": "dft", "known_error": "In our tests HSE06 closed several narrow gaps, of up to 0.3 eV, and an optical one of 0.75 eV. A zero can also be false where the real crystal has a lower symmetry."}, "notes": ["The run keeps the crystal's symmetry, so it could miss a gap that needs orbitals or charges to order."], "caution": "The crystal's structure or ground state is in some doubt; see the notes after the results.", "structure": {"cell": {"a": 4.007, "c": 20.027}, "sites": [["Ni", "6c", 0, 0, 0.136], ["Ni", "6c", 0, 0, 0.2593], ["Ni", "6c", 0, 0, 0.3946], ["In", "3a", 0, 0, 0], ["P", "3b", 0, 0, 0.5]], "relaxed_in": "r²SCAN", "starting_structure": "a calculated one from the Alexandria database"}, "values": {"band_gap_eV": 0.0, "sizes_of_the_largest_moments_within_atomic_spheres_μB": {"Ni": 0.97}}, "ground_state": {"method": "r²SCAN", "program": "dft", "energy_above_hull_meV_per_atom": 114, "band_gap_eV": 0.0, "magnetic_order": "antiferromagnetic", "kind_of_order_is_decided_in_this_method": false}, "notes_on_the_results": {"notes": ["The remaining notes are on the crystal's structure and ground state.", "The magnetic order is undecided, since the lowest states are too close to rank with confidence. DFT often gives a metal weak moments that the real one lacks, so this one's may not be real."]}, "run_times": {"this_property": ["HSE06 single point with band energies (8 atoms, 196 k-points, bands at 5 k-points, spin-polarised): 2.9 min on 16 vCPUs (Intel Xeon).", "HSE06 single point (8 atoms, 196 k-points, spin-polarised): 12 min on 16 vCPUs (Intel Xeon).", "Together these used 4.0 vCPU-hours."]}}